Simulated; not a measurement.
{"material": "amorphous SiO₂/largely crystalline HfO₂ with an oxide layer of 75% Cs and 25% Pb", "family": "dipole layers between amorphous silica and largely crystalline hafnia", "design": {"dopant": "Cs", "codopant": "Pb", "share": 25}, "added_cations_1e14_per_cm2": {"Cs": 5.44, "Pb": 1.81}, "method": "Learned potentials made this structure. NEP89 quenched the two films, and PET-MAD relaxed them, and then, with every mass set to 25 u, melted the middle of the stack at 5000 K, held it at 3200 K for 4.5 ps, cooled it to 1400 K in 9 ps and then to 100 K, and relaxed it. r²SCAN at 500 eV (PAW, Γ point, dipole correction) then relaxed it for up to 12 steps, towards 0.12 eV/Å. Atoms tagged 0 stayed where the potentials put them, and those tagged 2 moved as one body. The undoped stacks' and crystalline oxides' values were calculated beforehand in the DFT code, with the same PAW files. A threshold shift is the vacuum step of a blank, which is the same stack with a layer of HfO₂, less this stack's.", "check_against_measurements": "This method missed its check: for six elements, differences between mean shifts were 0.32 V off, where 0.25 was allowed and predicting no change gives 0.44. That supports a large change's direction, and not its size. The other quantities are unchecked. No measured shift was compared for Cs. No measured shift was compared for Pb.", "limits": "There is no silicon channel, gate metal or fixed charge, and the layer was put at the interface by hand. The potentials have no explicit long-range electrostatics. PET-MAD's energies favour large dipoles more than r²SCAN's do, so it probably exaggerates differences between layers. The slab's free faces can set its gap. The melt's height is fixed by an assumed volume for each oxide, which the added thickness mostly repeats.", "note": "This is one small glass. Its step scatters from glass to glass by 0.6 to 1.2 V, depending on the layer, so only the mean of many is a prediction. A state's shares are as the DFT code divides it among the atoms, and another division would give other shares.", "zero_of_the_shifts": "The blank only adds HfO₂ to HfO₂, which should shift nothing, yet its vacuum step lies 0.26 ± 0.05 V from that of the stack with no layer, for an unknown cause. So the zero of these shifts is unsure by about that much, and those from the blank were mostly more negative than the measured ones.", "threshold_shift_of_all_cells_V": {"mean": -2.036, "standard_error": 0.105, "cells": 127, "mean_from_the_stack_with_no_layer": -1.767}, "r2SCAN": {"vacuum_step_hafnia_less_silica_eV": 0.157, "slab_gap_eV": 2.883, "highest_filled_state_shares": {"O": 0.73, "Si": 0.0, "Hf": 0.04, "Pb": 0.2, "Cs": 0.03}, "lowest_empty_state_shares": {"O": 0.59, "Si": 0.21, "Hf": 0.01, "Pb": 0.02, "Cs": 0.18}, "threshold_shift_V": -1.832, "largest_force_left_eV_per_angstrom": 0.055, "dopants": {"Cs": {"effective_coordination_number": 4.41, "oxygen_bond_angstrom": 3.03, "share_of_its_oxygens_on_Si": 0.45, "share_of_its_oxygens_on_Hf": 0.55}, "Pb": {"effective_coordination_number": 3.89, "oxygen_bond_angstrom": 2.32, "share_of_its_oxygens_on_Si": 0.0, "share_of_its_oxygens_on_Hf": 1.0}}, "Si_O_Si_bridges": 47, "oxygens_on_one_Si": 2, "O_O_bonds": 0}, "structure_from_the_learned_potentials": {"cell_angstrom": [10.5, 10.5, 31.0], "elements": "O O O Si O O O Si Si Si O O O O Si O O O O O O O O O O Si Si O O O Si Si O Si O O Si O O O Si Si Si O Si O O Si O O O O O O O O Si O Si O O Si Si O Si O Si Si O Si O O O Hf O O Hf O O Hf O O O Hf O O Hf Hf Hf O O Hf Hf O O O Hf Hf O O O O O O O Hf O Hf Hf Hf O O O O O O O Hf O O Hf O O Hf O Hf O O O Hf Hf O Hf O O O O O O O O Hf Hf O Pb Cs Cs O O O Cs O Cs Pb O Cs Cs", "tags": "1001110110101101100000101001101011100010000010100111001000101100001101112212211111121222211122112122221221111212122211112211211111112121122221211111111111111", "positions_angstrom": [[8.509, 10.378, 12.321], [8.244, 7.063, 5.471], [1.873, 1.411, 7.29], [3.324, 3.951, 12.331], [2.84, 5.41, 12.799], [2.217, 6.228, 10.486], [1.326, 9.439, 7.559], [6.974, 6.441, 11.117], [9.941, 2.721, 9.877], [7.905, 9.722, 8.766], [7.348, 2.434, 12.589], [9.821, 8.393, 6.749], [8.038, 7.654, 11.582], [2.243, 2.803, 12.886], [4.308, 3.884, 6.679], [1.678, 0.301, 12.175], [5.834, 3.226, 10.421], [9.495, 9.501, 9.096], [7.973, 9.884, 5.555], [5.726, 4.216, 5.956], [7.394, 2.097, 5.823], [3.8, 10.243, 7.784], [10.108, 1.842, 12.902], [7.485, 3.846, 7.872], [7.374, 5.925, 9.63], [7.238, 3.66, 6.259], [0.405, 1.994, 7.039], [0.816, 2.517, 10.724], [6.984, 5.047, 12.036], [1.698, 5.361, 8.026], [4.978, 8.284, 12.538], [2.68, 9.256, 8.407], [3.373, 3.86, 10.731], [2.477, 9.496, 11.524], [8.814, 1.802, 10.586], [7.784, 0.582, 7.885], [1.443, 4.853, 6.495], [3.001, 4.612, 5.985], [4.876, 3.591, 12.855], [8.394, 4.509, 5.481], [8.338, 4.94, 8.73], [3.43, 1.327, 7.679], [1.965, 6.646, 8.965], [0.536, 7.417, 9.022], [7.515, 9.231, 11.669], [4.382, 4.26, 8.283], [9.371, 4.229, 9.772], [0.031, 8.687, 8.152], [7.431, 8.528, 7.727], [2.286, 9.653, 9.934], [4.051, 9.442, 11.821], [6.347, 9.196, 12.762], [0.649, 3.451, 6.402], [0.347, 5.81, 5.692], [7.11, 9.72, 10.171], [4.195, 2.248, 6.592], [9.213, 5.822, 6.007], [9.158, 5.789, 7.634], [6.287, 3.557, 11.958], [9.852, 1.128, 6.159], [4.458, 7.665, 13.864], [1.122, 1.838, 12.163], [8.248, 0.815, 6.331], [3.086, 7.684, 8.346], [8.273, 8.459, 6.312], [10.147, 2.132, 8.434], [1.727, 6.454, 12.035], [4.394, 3.324, 9.614], [3.798, 1.894, 9.152], [8.653, 1.505, 12.152], [1.88, 8.134, 12.183], [5.525, 7.154, 11.375], [9.149, 1.014, 23.254], [5.226, 9.85, 23.954], [4.945, 4.208, 19.508], [3.952, 2.708, 25.152], [5.425, 6.171, 23.642], [4.729, 9.603, 21.362], [4.668, 1.01, 19.422], [0.727, 6.166, 20.087], [7.342, 2.584, 21.41], [7.613, 3.382, 18.967], [8.226, 3.899, 16.178], [2.845, 7.733, 24.898], [4.626, 6.115, 21.343], [1.057, 4.384, 23.459], [5.319, 2.638, 23.612], [7.779, 0.971, 24.79], [0.388, 6.38, 23.442], [9.836, 5.766, 21.58], [9.831, 7.78, 19.763], [8.74, 4.063, 20.856], [2.605, 4.387, 24.761], [3.406, 9.688, 25.347], [8.992, 3.79, 22.991], [7.164, 6.843, 22.658], [10.487, 2.582, 23.719], [3.343, 0.743, 21.026], [6.025, 8.119, 24.443], [6.874, 5.958, 25.139], [3.812, 4.291, 23.116], [6.34, 4.356, 23.235], [0.031, 9.764, 17.902], [8.739, 9.492, 24.752], [1.151, 8.328, 23.989], [8.299, 7.537, 21.12], [2.281, 2.548, 21.142], [5.733, 9.651, 19.254], [3.554, 4.219, 21.068], [8.0, 7.592, 24.313], [2.094, 0.502, 19.406], [9.148, 2.641, 25.271], [4.498, 7.869, 19.341], [1.474, 2.717, 25.324], [1.576, 6.142, 25.203], [1.129, 0.725, 23.783], [7.499, 5.686, 20.316], [5.752, 6.24, 19.473], [7.026, 8.04, 19.593], [9.904, 4.754, 19.195], [10.237, 9.821, 23.19], [3.879, 7.761, 23.24], [6.434, 5.824, 17.642], [0.836, 9.474, 19.676], [6.163, 0.028, 25.529], [6.049, 2.464, 19.885], [2.172, 9.55, 21.498], [1.923, 7.764, 19.516], [5.805, 9.734, 17.39], [3.375, 7.937, 21.14], [8.289, 4.97, 17.741], [9.537, 7.894, 22.843], [7.911, 4.284, 24.637], [10.166, 10.236, 21.191], [6.442, 0.91, 23.225], [1.798, 6.584, 21.835], [9.829, 2.322, 20.749], [6.673, 2.723, 25.12], [9.304, 6.017, 24.649], [3.829, 0.912, 23.276], [4.03, 5.999, 25.161], [8.351, 0.779, 21.226], [2.705, 1.107, 24.922], [7.239, 0.626, 19.58], [1.035, 2.609, 19.24], [5.287, 3.189, 16.237], [8.535, 1.233, 16.948], [0.336, 6.128, 12.665], [9.381, 6.463, 16.907], [7.809, 9.442, 21.813], [3.401, 8.454, 16.566], [4.784, 2.524, 21.518], [0.324, 4.484, 14.995], [8.722, 8.391, 17.69], [2.16, 4.81, 19.733], [6.94, 6.58, 14.815], [10.291, 8.575, 14.133]]}, "structure_after_r2SCAN": {"cell_angstrom": [10.5, 10.5, 31.0], "elements": "O O O Si O O O Si Si Si O O O O Si O O O O O O O O O O Si Si O O O Si Si O Si O O Si O O O Si Si Si O Si O O Si O O O O O O O O Si O Si O O Si Si O Si O Si Si O Si O O O Hf O O Hf O O Hf O O O Hf O O Hf Hf Hf O O Hf Hf O O O Hf Hf O O O O O O O Hf O Hf Hf Hf O O O O O O O Hf O O Hf O O Hf O Hf O O O Hf Hf O Hf O O O O O O O O Hf Hf O Pb Cs Cs O O O Cs O Cs Pb O Cs Cs", "tags": "1001110110101101100000101001101011100010000010100111001000101100001101112212211111121222211122112122221221111212122211112211211111112121122221211111111111111", "positions_angstrom": [[8.477, 10.379, 12.333], [8.244, 7.063, 5.471], [1.873, 1.411, 7.29], [3.338, 3.94, 12.334], [2.845, 5.4, 12.788], [2.279, 6.233, 10.465], [1.326, 9.439, 7.559], [6.985, 6.438, 11.131], [9.944, 2.716, 9.882], [7.905, 9.722, 8.766], [7.353, 2.435, 12.571], [9.821, 8.393, 6.749], [8.032, 7.664, 11.593], [2.274, 2.768, 12.864], [4.308, 3.884, 6.679], [1.682, 0.289, 12.154], [5.845, 3.228, 10.415], [9.495, 9.501, 9.096], [7.973, 9.884, 5.555], [5.726, 4.216, 5.956], [7.394, 2.097, 5.823], [3.8, 10.243, 7.784], [10.123, 1.821, 12.881], [7.485, 3.846, 7.872], [7.389, 5.928, 9.633], [7.238, 3.66, 6.259], [0.405, 1.994, 7.039], [0.824, 2.522, 10.716], [6.991, 5.048, 12.037], [1.698, 5.361, 8.026], [4.948, 8.268, 12.491], [2.68, 9.256, 8.407], [3.381, 3.861, 10.73], [2.443, 9.468, 11.509], [8.827, 1.787, 10.588], [7.784, 0.582, 7.885], [1.443, 4.853, 6.495], [3.001, 4.612, 5.985], [4.887, 3.584, 12.847], [8.394, 4.509, 5.481], [8.338, 4.94, 8.73], [3.43, 1.327, 7.679], [1.965, 6.646, 8.965], [0.536, 7.417, 9.022], [7.488, 9.232, 11.677], [4.382, 4.26, 8.283], [9.374, 4.222, 9.759], [0.031, 8.687, 8.152], [7.431, 8.528, 7.727], [2.237, 9.648, 9.917], [4.028, 9.403, 11.73], [6.3, 9.198, 12.747], [0.649, 3.451, 6.402], [0.347, 5.81, 5.692], [7.106, 9.716, 10.164], [4.195, 2.248, 6.592], [9.213, 5.822, 6.007], [9.158, 5.789, 7.634], [6.295, 3.563, 11.961], [9.852, 1.128, 6.159], [4.342, 7.676, 13.789], [1.133, 1.823, 12.148], [8.248, 0.815, 6.331], [3.086, 7.684, 8.346], [8.273, 8.459, 6.312], [10.147, 2.132, 8.434], [1.74, 6.424, 12.003], [4.402, 3.324, 9.622], [3.798, 1.894, 9.152], [8.657, 1.5, 12.159], [1.831, 8.11, 12.163], [5.532, 7.149, 11.345], [9.285, 0.113, 23.158], [5.362, 8.95, 23.859], [5.088, 3.308, 19.411], [4.088, 1.807, 25.057], [5.561, 5.27, 23.546], [4.898, 8.704, 21.258], [4.851, 0.09, 19.3], [0.893, 5.277, 19.998], [7.49, 1.694, 21.282], [7.731, 2.472, 18.789], [8.492, 3.068, 16.086], [2.981, 6.833, 24.803], [4.763, 5.215, 21.235], [1.193, 3.483, 23.364], [5.455, 1.737, 23.516], [7.915, 0.07, 24.695], [0.524, 5.48, 23.346], [9.981, 4.872, 21.483], [10.004, 6.919, 19.691], [8.893, 3.174, 20.777], [2.741, 3.486, 24.666], [3.542, 8.788, 25.252], [9.127, 2.887, 22.89], [7.3, 5.938, 22.556], [10.623, 1.681, 23.623], [3.529, -0.144, 20.93], [6.16, 7.219, 24.348], [7.01, 5.058, 25.044], [3.947, 3.39, 23.021], [6.475, 3.456, 23.139], [0.322, 8.893, 17.792], [8.875, 8.592, 24.657], [1.287, 7.428, 23.894], [8.457, 6.618, 21.05], [2.426, 1.639, 21.04], [5.896, 8.732, 19.155], [3.703, 3.31, 20.972], [8.136, 6.692, 24.218], [2.302, -0.406, 19.294], [9.284, 1.74, 25.176], [4.651, 6.982, 19.231], [1.61, 1.816, 25.229], [1.711, 5.242, 25.107], [1.265, -0.176, 23.688], [7.655, 4.767, 20.202], [5.897, 5.344, 19.401], [7.173, 7.133, 19.54], [10.05, 3.878, 19.094], [10.372, 8.92, 23.095], [4.015, 6.86, 23.145], [6.547, 4.916, 17.56], [1.026, 8.593, 19.63], [6.299, -0.873, 25.434], [6.21, 1.564, 19.762], [2.339, 8.659, 21.399], [2.09, 6.867, 19.419], [5.975, 8.766, 17.269], [3.538, 7.034, 21.049], [8.444, 4.119, 17.654], [9.681, 6.991, 22.752], [8.047, 3.384, 24.542], [10.334, 9.371, 21.095], [6.578, 0.009, 23.13], [1.948, 5.681, 21.734], [9.99, 1.447, 20.646], [6.809, 1.823, 25.025], [9.44, 5.116, 24.554], [3.965, 0.011, 23.181], [4.166, 5.098, 25.065], [8.507, -0.114, 21.142], [2.84, 0.207, 24.827], [7.413, -0.301, 19.481], [1.178, 1.723, 19.143], [5.391, 2.651, 16.19], [8.56, 0.413, 16.793], [0.325, 6.03, 12.527], [9.453, 5.693, 16.858], [8.009, 8.546, 21.742], [3.179, 8.336, 16.625], [4.93, 1.612, 21.402], [0.315, 4.251, 14.869], [8.955, 7.616, 17.713], [2.302, 3.898, 19.629], [6.493, 6.671, 15.285], [10.097, 8.217, 14.095]]}, "run_times": ["melt and quench of 2 cells with the learned potential PET-MAD, 64 runs (157 atoms): 2,016 to 4,639 s each on 4 vCPUs (AMD EPYC, Intel Xeon).", "r²SCAN relaxation, 127 runs (157 atoms): 111 to 1,214 s each on 16 vCPUs (AMD EPYC, Intel Xeon).", "HSE06 single point, 4 runs (157 atoms): 427 to 659 s each on 16 vCPUs (AMD EPYC)."]}